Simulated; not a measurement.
{"formula": "CeNi5In", "space_group": "P6_3/mmc", "property": "magnetocrystalline anisotropy and orbital moments", "method": {"name": "r²SCAN with spin–orbit coupling, by second variation with a local stand-in for r²SCAN's exchange–correlation kernel in the spins' response", "program": "dft", "known_error": "Our tests hardly cover such a crystal, and so don't give its error."}, "notes": ["None of the figures below is given as a value, since its Ce has a 4f moment, which semilocal functionals spread into a band, so that in our tests on CeRh₃B₂ and CePd₂Al₃, of three such metals, PBE's easy direction was wrong.", "The finest k-mesh has 1,024 points, with 216 empty bands and a smearing of 0.1 eV.", "The remaining notes are on the crystal's structure and ground state.", "r²SCAN leaves the 4f electron of trivalent Ce at the Fermi level, which can make an insulator a metal. A partly filled 4f shell has several states in r²SCAN, and a calculation can end in one that is up to 0.1 eV per atom above the lowest."], "caution": "The crystal's structure or ground state is in some doubt; see the notes after the results.", "structure": {"cell": {"a": 4.846, "c": 19.646}, "sites": [["Ce", "2a", 0, 0, 0], ["Ce", "2c", "1/3", "2/3", 0.25], ["Ni", "2b", 0, 0, 0.25], ["Ni", "2d", "1/3", "2/3", 0.75], ["Ni", "4f", "1/3", "2/3", 0.5471], ["Ni", "12k", 0.166, 0.332, 0.648], ["In", "4f", "1/3", "2/3", 0.0856]], "relaxed_in": "r²SCAN", "starting_structure": "a calculated one from the Open Quantum Materials Database"}, "values": {"anisotropy_constant_MJ_per_m3": null}, "ground_state": {"method": "r²SCAN", "program": "dft", "energy_above_hull_meV_per_atom": 0, "magnetic_order": "ferrimagnetic", "kind_of_order_is_decided_in_this_method": false}, "notes_on_the_results": {"notes": ["Spin–orbit coupling is added to the collinear state by second variation. In r²SCAN the spin moments within atomic spheres are Ce1 −0.63, Ce2 −0.35, Ni1 0.32, Ni2 0.32, Ni3 0.17, Ni4 0.32 μB. The net spin moment gives μ₀M = 0.08 T. The magnetic atoms are taken to be those of Ce1, Ce2, Ni1, Ni2 and Ni4.", "The spins come out lying in the plane at right angles to c. Along c they cost 0.285 meV per magnetic atom more, so K = −2.28 MJ/m³, to within about 0.07 from the k-points and their smearing.", "Orbital moments within atomic spheres, in second variation, with the spins along c and then along a, and positive where parallel to the atom's spin: Ce1 −0.280 and −0.183; Ce2 −0.121 and −0.112; Ni1 0.020 and 0.019; Ni2 0.019 and 0.029; Ni3 0.016 and 0.018; Ni4 0.021 and 0.024 μB.", "In the calculated order, spins are parallel out to 2.45 Å, and opposed in all of the Ce2–Ni1 pairs at 2.80 Å and in all of the Ce2–Ni2 pairs at 2.80 Å. That leaves out the Ni atoms with smaller moments. An element's sites are numbered as they come in the structure. The real crystal's pattern can be another.", "The remaining notes are on the crystal's structure and ground state.", "The magnetic order is undecided, since the lowest states are too close to rank with confidence. DFT often gives a metal weak moments that the real one lacks, so this one's may not be real."]}, "run_times": {"this_property": ["r²SCAN single point with force-theorem magnetic anisotropy, 2 runs (28 atoms, 128 k-points, spin-polarised): 2.3 min and 10 min (1,024-point k-mesh for the non-self-consistent bands) on 16 vCPUs.", "pymatgen, Ewald sums of magnetic dipoles: 2 s on 4 vCPUs (AMD EPYC).", "Together these used 3.3 vCPU-hours."]}}